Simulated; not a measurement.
{"formula": "SrSn(PO4)2", "space_group": "P-3", "property": "Mössbauer parameters", "of": {"nucleus": "119Sn"}, "method": {"name": "r²SCAN", "program": "dft", "known_error": "In our tests its isomer shifts missed 27 measured ones by 0.12 mm/s on average, and its splittings were typically a quarter off, and too large for tin(II)."}, "notes": ["The parameters are for atoms at rest. Velocities are for the γ ray of 23.87 keV. The splitting has the sign of eQVzz, for the excited level's tabulated quadrupole moment Q of −132 mb (Stone, IAEA, INDC(NDS)-0833, 2021).", "The isomer shift is against CaSnO₃ or SnO₂, from the density at the nucleus by a straight line that is fitted to the measured shifts of 27 sites. How well it ranks similar crystals hasn't been tested.", "Spin–orbit coupling is left out, which can move the gradients at and beside Sn. In our tests it moved some heavy elements' by next to nothing, and Bi's in Bi₂Se₃ by over half.", "The remaining notes are on the crystal's structure and ground state.", "The gap in r²SCAN is typically 20 to 30% too narrow, by our tests."], "caution": "The crystal's structure or ground state is in some doubt; see the notes after the results.", "values": {"sites": {"Sn": {"isomer_shift_mm_per_s": -0.19, "quadrupole_splitting_mm_per_s": 0.37, "Vzz_1e21_V_per_m2": -4.47, "asymmetry": 0, "Vzz_axis": "along c"}}}, "structure": {"cell": {"a": 4.87, "c": 7.466}, "sites": [["Sr", "1a", 0, 0, 0], ["Sn", "1b", 0, 0, 0.5], ["P", "2d", "1/3", "2/3", 0.2594], ["O", "2d", "1/3", "2/3", 0.0576], ["O", "6g", 0.0574, 0.3475, 0.3277]], "relaxed_in": "r²SCAN", "starting_structure": "a calculated one from the Alexandria database"}, "ground_state": {"method": "r²SCAN", "program": "dft", "energy_above_hull_meV_per_atom": 27, "magnetic_order": "none"}, "notes_on_the_results": {"notes": ["By Löwdin's projections, Sn's valence shell holds 0.74 s and 1.39 p electrons, of which the p orbital along the axis of Vzz holds 0.49 electrons, and the two across it 0.45 each on average. These counts move charge from anions to cations, so they compare only between sites with like neighbours, and to about 0.03 electron. In our tests an imbalance of under 0.2 electron followed the gradient poorly. In a few test crystals an s electron was worth about +3.6 mm/s of shift, and a p electron −0.4.", "The remaining notes are on the crystal's structure and ground state.", "The crystal lies 27 meV per atom above another structure of this formula, a measured one (COD 7001617) in space group C2/c."]}, "run_times": {"this_property": ["r²SCAN single point with electric field gradients (12 atoms, 288 k-points): 10 s on 4 vCPUs (AMD EPYC).", "r²SCAN single point (12 atoms, 288 k-points): 13 s on 4 vCPUs (AMD EPYC).", "Together these used 92 vCPU-seconds."]}}